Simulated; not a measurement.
{"material": "amorphous SiO₂/largely crystalline HfO₂ with an oxide layer of 75% Eu and 25% Rb", "family": "dipole layers between amorphous silica and largely crystalline hafnia", "design": {"dopant": "Rb", "codopant": "Eu", "share": 75}, "added_cations_1e14_per_cm2": {"Eu": 5.44, "Rb": 1.81}, "method": "Learned potentials made this structure. NEP89 quenched the two films, and PET-MAD relaxed them, and then, with every mass set to 25 u, melted the middle of the stack at 5000 K, held it at 3200 K for 4.5 ps, cooled it to 1400 K in 9 ps and then to 100 K, and relaxed it. r²SCAN in VASP at 420 eV (PAW, Γ point, dipole correction) then relaxed it for up to 12 steps, towards 0.12 eV/Å. Atoms tagged 0 stayed where the potentials put them, and those tagged 2 moved as one body. A threshold shift is the vacuum step of a blank, which is the same stack with a layer of HfO₂, less this stack's. The learned potential is poor for open 4f shells, so it melted Y in place of Eu, and only the DFT relaxation tells the two apart. There Eu is trivalent, with its 4f electrons held in the core, so their levels are left out of the gap. Our DFT code has no PAW file of Eu, Gd or Yb with 4f in the core, so VASP calculated these cells. The undoped ones are our DFT code's.", "check_against_measurements": "This method missed its check: for six elements, differences between mean shifts were 0.32 V off, where 0.25 was allowed and predicting no change gives 0.44. That supports a large change's direction, and not its size. The other quantities are unchecked. No measured shift was compared for Eu. No measured shift was compared for Rb.", "limits": "There is no silicon channel, gate metal or fixed charge, and the layer was put at the interface by hand. The potentials have no explicit long-range electrostatics. PET-MAD's energies favour large dipoles more than r²SCAN's do, so it probably exaggerates differences between layers. The slab's free faces can set its gap. The melt's height is fixed by an assumed volume for each oxide, which the added thickness mostly repeats.", "note": "This is one small glass. Its step scatters from glass to glass by 0.6 to 1.2 V, depending on the layer, so only the mean of many is a prediction. A state's shares are of its weight inside VASP's PAW spheres, and another division would give other shares.", "zero_of_the_shifts": "The blank only adds HfO₂ to HfO₂, which should shift nothing, yet its vacuum step lies 0.26 ± 0.05 V from that of the stack with no layer, for an unknown cause. So the zero of these shifts is unsure by about that much, and those from the blank were mostly more negative than the measured ones.", "threshold_shift_of_all_cells_V": {"mean": -0.809, "standard_error": 0.083, "cells": 127, "mean_from_the_stack_with_no_layer": -0.547}, "r2SCAN": {"vacuum_step_hafnia_less_silica_eV": 0.031, "slab_gap_eV": 4.071, "highest_filled_state_shares": {"O": 0.86, "Si": 0.0, "Hf": 0.02, "Eu": 0.12, "Rb": 0.0}, "lowest_empty_state_shares": {"O": 0.5, "Si": 0.29, "Hf": 0.07, "Eu": 0.12, "Rb": 0.02}, "threshold_shift_V": -1.619, "largest_force_left_eV_per_angstrom": 0.16, "dopants": {"Eu": {"effective_coordination_number": 5.46, "oxygen_bond_angstrom": 2.318, "share_of_its_oxygens_on_Si": 0.4, "share_of_its_oxygens_on_Hf": 0.56}, "Rb": {"effective_coordination_number": 6.64, "oxygen_bond_angstrom": 3.142, "share_of_its_oxygens_on_Si": 0.93, "share_of_its_oxygens_on_Hf": 0.07}}, "Si_O_Si_bridges": 44, "oxygens_on_one_Si": 8, "O_O_bonds": 0}, "structure_from_the_learned_potentials": {"cell_angstrom": [10.5, 10.5, 29.0], "elements": "O Si O O Si O O O O O O O Si Si O O Si Si O O Si O O O O O O Si Si O Si Si O Si Si Si O Si O O O Si Si O O O O O Si Si O O Si Si O O O O O O Si O O O O Si O O O O Si O O O O Hf O O Hf O O O O O O O Hf O O O O O O Hf O O O O Hf O O O Hf Hf O O Hf Hf O O O O O O O O Hf O Hf O Hf Hf O Hf O Hf O Hf O Hf Hf O Hf O O Hf O Hf Hf O O Hf O Hf Eu O Eu O Eu O Eu O O Eu Eu O O Rb Rb O O O", "tags": "111010100010011100000100100111111011000101011111000100100001010010110010122222112211112221212122112212111122211111121222122221212111212122211211111111111111111111", "positions_angstrom": [[0.077, 6.184, 10.105], [0.522, 7.667, 10.453], [8.458, 1.409, 12.736], [10.174, 3.996, 5.085], [4.818, 2.156, 10.913], [6.128, 1.006, 5.563], [4.312, 3.521, 10.288], [4.032, 7.667, 8.187], [0.287, 7.834, 7.401], [8.171, 8.088, 7.751], [6.164, 2.274, 11.836], [9.475, 1.37, 5.476], [5.433, 10.312, 6.458], [3.358, 4.477, 9.431], [9.974, 8.7, 9.729], [6.855, 10.173, 11.585], [9.619, 8.668, 8.151], [2.504, 10.096, 6.719], [2.319, 4.42, 5.464], [2.261, 8.677, 5.917], [0.765, 8.012, 5.857], [7.136, 6.893, 9.872], [1.303, 0.606, 6.346], [10.314, 9.224, 5.246], [7.626, 7.117, 12.56], [5.412, 8.695, 6.14], [7.575, 3.194, 5.387], [0.867, 9.163, 12.951], [3.376, 10.282, 11.825], [5.264, 7.519, 11.5], [6.704, 6.625, 11.391], [7.347, 1.16, 11.527], [9.975, 3.875, 9.69], [4.936, 7.294, 6.882], [4.388, 6.101, 11.559], [0.501, 4.716, 10.685], [6.409, 2.52, 7.69], [6.594, 1.3, 8.751], [6.242, 6.45, 7.33], [1.879, 4.184, 9.985], [8.523, 5.543, 8.309], [8.938, 0.371, 14.004], [10.264, 0.127, 6.13], [7.806, 1.392, 9.874], [0.441, 4.69, 12.268], [1.745, 10.126, 11.954], [5.844, 5.246, 11.699], [4.109, 9.838, 13.173], [9.132, 2.937, 5.794], [0.816, 5.0, 5.718], [6.099, 10.469, 7.94], [1.987, 7.841, 9.854], [6.217, 2.586, 6.064], [9.75, 4.507, 8.183], [0.507, 7.818, 12.06], [9.269, 3.171, 7.398], [0.504, 5.069, 7.316], [4.152, 6.164, 6.006], [0.719, 6.55, 5.153], [3.848, 9.469, 10.475], [3.755, 4.588, 6.236], [3.339, 6.121, 12.714], [2.544, 9.824, 8.311], [3.454, 4.271, 7.8], [9.983, 9.897, 13.23], [7.463, 6.754, 8.322], [3.832, 5.902, 10.034], [5.253, 1.306, 9.647], [3.888, 0.28, 6.316], [4.923, 3.544, 5.738], [3.212, 8.656, 9.226], [9.679, 10.195, 7.593], [3.998, 4.052, 20.207], [2.727, 2.381, 21.895], [0.002, 2.373, 22.089], [4.132, 7.623, 22.385], [2.76, 0.624, 23.846], [8.011, 0.625, 23.846], [0.918, 7.159, 17.216], [3.846, 0.708, 20.262], [10.495, 5.87, 22.094], [8.005, 4.124, 23.86], [6.332, 2.056, 18.9], [6.895, 7.378, 19.824], [8.302, 9.423, 17.656], [5.445, 0.044, 16.61], [9.378, 4.12, 22.385], [2.755, 4.122, 23.855], [0.321, 0.618, 23.904], [1.463, 7.399, 19.455], [2.719, 5.867, 21.898], [9.306, 4.136, 20.263], [7.969, 5.868, 21.899], [8.334, 5.98, 19.75], [7.978, 2.384, 21.899], [0.002, 9.368, 22.086], [2.307, 0.865, 15.895], [1.745, 5.373, 17.902], [1.469, 2.372, 23.477], [8.008, 7.621, 23.85], [5.335, 8.24, 14.997], [5.567, 7.628, 23.915], [4.965, 0.576, 18.531], [6.816, 9.184, 16.279], [3.814, 7.583, 20.333], [1.432, 4.06, 20.072], [4.131, 4.124, 22.384], [6.72, 2.376, 23.482], [5.248, 9.372, 22.093], [9.637, 5.891, 18.208], [6.164, 9.709, 19.354], [3.856, 2.32, 18.221], [1.382, 2.709, 17.735], [9.323, 7.738, 20.276], [3.746, 9.34, 18.316], [0.317, 7.621, 23.91], [2.457, 2.268, 19.762], [5.571, 0.624, 23.907], [9.383, 7.619, 22.382], [5.564, 4.124, 23.914], [5.252, 3.946, 18.555], [4.137, 0.626, 22.381], [2.756, 7.621, 23.852], [6.715, 5.873, 23.485], [5.252, 2.376, 22.092], [8.122, 2.473, 19.675], [5.245, 5.876, 22.098], [2.164, 9.285, 19.558], [2.726, 9.371, 21.896], [2.691, 5.804, 19.728], [8.128, 9.268, 19.66], [8.844, 0.614, 20.176], [1.468, 9.368, 23.477], [0.96, 9.198, 17.734], [7.978, 9.371, 21.898], [0.151, 4.143, 18.527], [0.314, 4.12, 23.911], [9.388, 0.62, 22.38], [6.718, 9.373, 23.479], [5.015, 4.074, 16.595], [9.346, 2.559, 18.142], [1.464, 5.868, 23.481], [4.381, 5.928, 18.431], [5.221, 7.833, 18.909], [6.171, 8.855, 13.066], [2.768, 4.816, 15.13], [2.973, 2.968, 16.218], [1.693, 8.585, 14.172], [3.338, 9.471, 15.403], [7.67, 9.902, 14.506], [4.403, 6.166, 15.999], [1.312, 0.646, 19.51], [2.767, 7.489, 16.368], [0.331, 0.774, 17.121], [1.471, 6.072, 13.893], [7.04, 4.491, 19.192], [0.132, 6.529, 15.556], [8.411, 4.414, 13.846], [0.328, 1.189, 9.95], [9.604, 1.084, 15.259], [6.134, 7.497, 17.176], [3.584, 1.388, 11.616]]}, "structure_after_r2SCAN": {"cell_angstrom": [10.5, 10.5, 29.0], "elements": "O Si O O Si O O O O O O O Si Si O O Si Si O O Si O O O O O O Si Si O Si Si O Si Si Si O Si O O O Si Si O O O O O Si Si O O Si Si O O O O O O Si O O O O Si O O O O Si O O O O Hf O O Hf O O O O O O O Hf O O O O O O Hf O O O O Hf O O O Hf Hf O O Hf Hf O O O O O O O O Hf O Hf O Hf Hf O Hf O Hf O Hf O Hf Hf O Hf O O Hf O Hf Hf O O Hf O Hf Eu O Eu O Eu O Eu O O Eu Eu O O Rb Rb O O O", "tags": "111010100010011100000100100111111011000101011111000100100001010010110010122222112211112221212122112212111122211111121222122221212111212122211211111111111111111111", "positions_angstrom": [[0.141, 6.112, 10.034], [0.52, 7.607, 10.41], [8.421, 1.338, 12.697], [10.174, 3.996, 5.085], [4.777, 2.102, 10.91], [6.128, 1.006, 5.563], [4.257, 3.469, 10.3], [4.032, 7.667, 8.187], [0.287, 7.834, 7.401], [8.171, 8.088, 7.751], [6.114, 2.211, 11.84], [9.475, 1.37, 5.476], [5.433, 10.312, 6.458], [3.308, 4.413, 9.43], [9.962, 8.656, 9.728], [6.826, 10.138, 11.47], [9.619, 8.668, 8.151], [2.504, 10.096, 6.719], [2.319, 4.42, 5.464], [2.261, 8.677, 5.917], [0.765, 8.012, 5.857], [7.187, 6.929, 9.869], [1.303, 0.606, 6.346], [10.314, 9.224, 5.246], [7.628, 6.983, 12.557], [5.412, 8.695, 6.14], [7.575, 3.194, 5.387], [0.815, 9.068, 12.916], [3.338, 10.218, 11.838], [5.275, 7.399, 11.428], [6.738, 6.526, 11.35], [7.313, 1.124, 11.494], [9.912, 3.839, 9.681], [4.936, 7.294, 6.882], [4.429, 5.976, 11.566], [0.485, 4.633, 10.642], [6.409, 2.52, 7.69], [6.594, 1.3, 8.751], [6.242, 6.45, 7.33], [1.821, 4.04, 9.904], [8.523, 5.543, 8.309], [8.896, 0.285, 13.944], [10.264, 0.127, 6.13], [7.795, 1.423, 9.866], [0.444, 4.581, 12.216], [1.711, 10.038, 11.937], [5.893, 5.126, 11.544], [4.057, 9.75, 13.178], [9.132, 2.937, 5.794], [0.816, 5.0, 5.718], [6.099, 10.469, 7.94], [1.976, 7.841, 9.824], [6.217, 2.586, 6.064], [9.75, 4.507, 8.183], [0.485, 7.726, 12.009], [9.269, 3.171, 7.398], [0.504, 5.069, 7.316], [4.152, 6.164, 6.006], [0.719, 6.55, 5.153], [3.857, 9.428, 10.486], [3.755, 4.588, 6.236], [3.572, 5.981, 12.883], [2.544, 9.824, 8.311], [3.454, 4.271, 7.8], [9.927, 9.811, 13.145], [7.463, 6.754, 8.322], [3.693, 5.834, 10.108], [5.232, 1.299, 9.622], [3.888, 0.28, 6.316], [4.923, 3.544, 5.738], [3.212, 8.65, 9.225], [9.679, 10.195, 7.593], [4.004, 3.724, 20.019], [2.715, 2.041, 21.695], [-0.011, 2.032, 21.89], [4.119, 7.282, 22.185], [2.747, 0.284, 23.646], [7.999, 0.284, 23.646], [0.874, 6.797, 17.135], [3.833, 0.321, 20.07], [10.483, 5.529, 21.894], [7.993, 3.783, 23.661], [6.318, 1.74, 18.753], [6.888, 7.054, 19.672], [8.389, 9.173, 17.5], [5.46, -0.183, 16.473], [9.366, 3.779, 22.186], [2.743, 3.781, 23.656], [0.308, 0.277, 23.705], [1.483, 7.048, 19.299], [2.706, 5.526, 21.698], [9.286, 3.805, 20.09], [7.956, 5.527, 21.7], [8.304, 5.644, 19.584], [7.966, 2.043, 21.7], [-0.01, 9.027, 21.886], [2.163, 0.545, 15.786], [1.737, 5.006, 17.76], [1.457, 2.032, 23.278], [7.996, 7.28, 23.651], [5.355, 8.044, 14.926], [5.554, 7.287, 23.715], [4.979, 0.264, 18.38], [6.824, 8.942, 16.188], [3.816, 7.271, 20.133], [1.437, 3.723, 19.938], [4.119, 3.783, 22.185], [6.708, 2.035, 23.282], [5.236, 9.032, 21.893], [9.658, 5.558, 18.086], [6.184, 9.36, 19.097], [3.858, 1.992, 18.071], [1.374, 2.356, 17.676], [9.309, 7.399, 20.082], [3.774, 8.983, 18.07], [0.304, 7.28, 23.71], [2.446, 1.924, 19.591], [5.559, 0.283, 23.708], [9.371, 7.278, 22.182], [5.552, 3.783, 23.714], [5.251, 3.613, 18.363], [4.125, 0.285, 22.181], [2.744, 7.28, 23.653], [6.703, 5.532, 23.285], [5.24, 2.036, 21.892], [8.102, 2.15, 19.514], [5.232, 5.535, 21.899], [2.226, 8.929, 19.385], [2.713, 9.03, 21.697], [2.706, 5.453, 19.551], [8.126, 8.936, 19.495], [8.834, 0.286, 19.989], [1.456, 9.027, 23.278], [1.048, 8.82, 17.562], [7.965, 9.03, 21.698], [0.148, 3.802, 18.416], [0.302, 3.779, 23.712], [9.376, 0.279, 22.18], [6.706, 9.032, 23.28], [5.026, 3.733, 16.414], [9.325, 2.253, 18.002], [1.452, 5.527, 23.282], [4.386, 5.595, 18.239], [5.241, 7.474, 18.707], [6.132, 8.786, 13.001], [2.691, 4.468, 14.956], [2.932, 2.61, 16.033], [1.594, 8.446, 14.14], [3.277, 9.175, 15.484], [7.66, 9.797, 14.461], [4.427, 5.813, 15.686], [1.341, 0.267, 19.362], [2.668, 7.036, 16.122], [0.23, 0.417, 17.048], [1.468, 5.952, 13.875], [7.042, 4.162, 18.988], [0.015, 6.221, 15.492], [8.537, 4.311, 13.958], [0.297, 1.167, 10.031], [9.56, 1.038, 15.165], [6.225, 7.195, 17.022], [3.546, 1.323, 11.607]]}, "run_times": ["melt and quench of 2 cells with the learned potential PET-MAD, 64 runs (162 atoms): 2,958 to 5,435 s each on 4 vCPUs (AMD EPYC, Intel Xeon).", "r²SCAN relaxation in VASP, 127 runs (162 atoms): 1,085 to 6,194 s each on 16 vCPUs (AMD EPYC, Intel Xeon).", "HSE06 single point in VASP, 4 runs (162 atoms): 1,265 to 1,934 s each on 16 vCPUs (AMD EPYC, Intel Xeon)."]}